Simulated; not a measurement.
{"step": "SiHOC(CH3)(CHC(CH3)(O))* → acac* + SiH*", "abbreviations": {"acac": "acetylacetonate, C5H7O2"}, "face": "IrSi(011)", "about": "Part of a network of reactions for the thermal atomic layer deposition of IrSi on itself. The slab was cut from the crystal at rev-vdW-DF2's lattice (a = 5.556, b = 3.295, c = 6.265 Å), and is 7.4 Å thick, with its lowest 50% of atoms held and Si outermost. In rev-vdW-DF2 it had the lowest surface energy, by only 1 to 3%, of 38 endings of 9 low-index faces that aren't polar, each in its smallest cell, at chemical potentials midway between those of the film's equilibria with its two neighbouring solids. In rev-vdW-DF2's tests of this slab with Cl, CO and an adatom, a finer k-mesh than the energies' moved an energy of adsorption by up to 0.03 eV (1.6%), and more held layers by 0.07 eV (4.1%), where the percentages are of those energies' mean size.", "method": "Plane-wave PAW DFT in our DFT code. rev-vdW-DF2 made the structures and vibrations, from starts that learned potentials proposed, and r²SCAN+rVV10, optB88-vdW and RPBE are single points on those structures. optB88-vdW is close kin to rev-vdW-DF2, so their agreement shows little, and RPBE has no dispersion, so it binds large fragments too weakly. A star marks what is adsorbed. Each fragment is alone in its cell on a clean face, where a film that grows is crowded and rough. Energies are electronic, with no zero-point energy unless they say so. The slab is Ir48Si48, with its lowest 48 atoms held, in a cell of 1.57 nm² by 25 Å, with a dipole correction. Its k-mesh is 2×2 shifted for structures and 2×2 shifted for energies, which are extrapolated from a Gaussian smearing of 0.2 eV. Each energy had a search for lower electronic states. rev-vdW-DF2's also tested for a magnet, and the other methods have spin only where it found one. Wavenumbers are with the slab held still, so by the reduced mass the stretch of a bond to one of its atoms is too low, by up to about half where that atom is much the lighter. Reactants and products are each at their lowest found, and apart, from runs that aren't among those timed here. Atoms count as bonded within 1.22 times the sum of their covalent radii plus 0.1 Å, and hollows of different stacking aren't told apart.", "search": "The learned potential PET-MAD began 18 scans and 40 guesses with the bonds half made, and refined the lowest, which it also tried at 24 other places. Another learned potential climbed from 32 copies of the lowest tops. DFT tried 3 of the lowest paths, and a lower one may exist. Moves between sites and conformers are taken to be faster than the step. One calculator jumped between all these structures, which is the likely cause of any warning on its trajectory's energy.", "known_errors": ["Against 15 barriers of small molecules on Ru, Rh, Ir and NiAl, derived from measurements (three are those of functionals that match molecular beams, one of them RPBE), the mean absolute error was 0.41 eV (46% of the mean size) in rev-vdW-DF2, 0.50 (55%) in r²SCAN+rVV10, 0.35 (39%) in optB88-vdW and 0.16 (18%) in RPBE. On average rev-vdW-DF2 put the 7 from the gas 0.56 eV (77%) too low, the 5 splittings on the surface 0.29 eV (31%) too low and the 3 recombinations 0.28 eV (22%) too high. In rev-vdW-DF2, 29 differences between them of over 0.2 eV (0.87 on average) were 58% off, and 86% had the right sign. So rev-vdW-DF2 missed our pass mark (0.2 eV and 25%, with differences under 50% off and 85% right in sign). RPBE met it. Trends between faces are barely tested. No measured case had a halogen, a precursor or a large ligand, or was on Mo or a silicide.", "A random 162 steps were searched again on PET-MAD alone, about three times as hard and from another seed. In rev-vdW-DF2 its top was over 0.1 eV lower (about 14% of a typical barrier) in 24, and that much higher in 11. Only 10 of the lower ones were converged saddles that lead to the products, and those were at most 0.5 eV lower.", "As a test of the program alone, VASP made r²SCAN+rVV10 single points on the same structures for 1099 steps of smaller fragments without spin. Its barriers differed from our DFT code's by a mean 0.004 eV (0.6% of their mean size), and by at most 0.03."], "outcome": "The top is a saddle that was converged on DFT's forces, with a negative curvature along its mode. DFT relaxations from its two sides gave the structures before and after it. Those could stop at 0.05 eV/Å, so either may be a shelf and no true minimum.", "top_above_the_reactants_eV": {"rev-vdW-DF2": 1.32, "r²SCAN+rVV10": 1.49, "optB88-vdW": 1.27, "RPBE": 1.1, "range": "0.39 eV, 30% of their mean size (0.22 eV without RPBE)"}, "reaction_energy_eV": {"rev-vdW-DF2": 0.78, "r²SCAN+rVV10": 0.78, "optB88-vdW": 0.95, "RPBE": 0.86, "range": "0.17 eV, 20% of their mean size (0.17 eV without RPBE)", "signs": "agree"}, "rates": {"about": "By transition-state theory, at kT/h over the highest in free energy of the top and the two sides, with no tunnelling, diffusion or count of equivalent paths. Where two fragments meet, a constant is per site, and is to be multiplied by both coverages. The adsorbate's atoms vibrate harmonically on a rigid slab, with imaginary modes and those under 50 cm⁻¹ raised to that, which understates the entropy of what is loosely bound.", "°C": [200, 300, 400], "forward": {"rev-vdW-DF2_zero_point_change_to_the_top_eV": -0.08, "rev-vdW-DF2_prefactor_over_the_top_at_300_°C_per_s": "1.1e+14", "log10_rate_constant_per_s": {"rev-vdW-DF2": [0.8, 3.2, 4.9], "r²SCAN+rVV10": [-1.1, 1.7, 3.6], "optB88-vdW": [1.3, 3.6, 5.3], "RPBE": [3.1, 5.1, 6.5], "range": [4.2, 3.4, 2.9], "range_without_RPBE": [2.4, 1.9, 1.7]}}, "backward": {"rev-vdW-DF2_zero_point_change_to_the_top_eV": -0.03, "rev-vdW-DF2_prefactor_over_the_top_at_300_°C_per_s": "3.4e+14", "log10_rate_constant_per_s": {"rev-vdW-DF2": [9.1, 10.1, 10.9], "r²SCAN+rVV10": [7.2, 8.6, 9.5], "optB88-vdW": [11.4, 12.1, 12.5], "RPBE": [12.2, 12.7, 13.1], "range": [5.0, 4.1, 3.6], "range_without_RPBE": [4.2, 3.5, 3.0]}}}, "in_rev-vdW-DF2": {"apart": {"SiHOC(CH3)(CHC(CH3)(O))*": "O to 1 Si; C to 1 Si; Si to 2 Ir", "acac*": "C to 1 Ir (×3); O to 1 Si (×2)", "SiH*": "Si to 4 Ir and 2 Si"}, "along_the_path": {"before": {"eV_against_the_top_on_the_structures_mesh": -0.16, "parting_O14–Si15_Å": 1.84, "bonded": "O to 1 Si (×2); Si to 2 Ir and 1 Si"}, "top": {"eV_against_the_top_on_the_structures_mesh": 0.0, "parting_O14–Si15_Å": 2.53, "bonded": "O to 1 Si (×2); Si to 2 Ir"}, "after": {"eV_against_the_top_on_the_structures_mesh": -0.01, "parting_O14–Si15_Å": 2.88, "bonded": "O to 1 Si (×2); Si to 2 Ir"}}, "at_the_top": {"bonds_to_the_slab_Å": {"O6–Si(s)": [1.75], "O14–Si(s)": [1.79], "Si15–Ir(s)": [2.29, 2.29]}, "own_bonds_Å": {"C1–C5": 1.49, "C5–O6": 1.32, "C5–C7": 1.41, "C7–C9": 1.39, "C9–C10": 1.49, "C9–O14": 1.34, "Si15–H16": 1.5}, "bader_charge_e": -0.02, "bader_charges_e": {"C1": 0.01, "C5": 0.67, "O6": -1.34, "C7": -0.01, "C9": 0.62, "C10": 0.02, "O14": -1.35, "Si15": 1.71}, "work_function_eV": {"clean": 4.95, "with_it": 4.01}, "d_band_centre_of_the_bonded_atoms_when_clean_eV": -2.11, "largest_move_of_a_slab_atom_Å": 0.27, "wavenumbers_cm-1": "13i 53 81 90 101 115 129 147 172 190 270 297 333 360 380 409 443 475 518 587 613 617 815 882 922 984 994 1000 1012 1151 1232 1304 1330 1343 1345 1400 1406 1420 1439 1519 2090 2871 2902 2962 2973 3049 3051 3088", "structure_Å": "C1 0.00 0.00 2.89; H2 -0.87 -0.04 3.55; H3 0.78 0.64 3.32; H4 -0.30 0.48 1.94; C5 0.56 -1.35 2.58; O6 1.65 -1.36 1.84; C7 -0.01 -2.51 3.12; H8 -0.78 -2.33 3.88; C9 0.22 -3.86 2.85; C10 -0.45 -4.94 3.63; H11 -1.02 -4.56 4.48; H12 0.30 -5.66 3.98; H13 -1.13 -5.49 2.95; O14 0.98 -4.30 1.85; Si15 3.38 -3.96 1.15; H16 3.59 -3.28 2.48; Si(s) 1.83 -1.10 0.12; Si(s) 0.57 -4.43 0.12; Ir(s) 2.52 -3.29 -0.87; Ir(s) 4.56 -5.24 -0.34"}}, "run_times": ["a search for a fragment's poses with the learned potential PET-MAD (112 atoms): 1,108 s on 16 vCPUs (Intel Xeon).", "a search for a step's saddles with the learned potential PET-MAD (112 atoms): 1,212 s on 16 vCPUs (AMD EPYC).", "rev-vdW-DF2 search for a saddle and its ends in our DFT code, with the learned potential PET-MAD choosing the steps, 2 runs (112 atoms): 775 to 1,132 s each on 16 vCPUs (AMD EPYC, Intel Xeon).", "rev-vdW-DF2 relaxation of a slab in our DFT code (96 atoms): 55 s on 16 vCPUs (AMD EPYC).", "rev-vdW-DF2 single point on a slab in our DFT code, with a search for lower electronic states, 3 runs (96 to 112 atoms): 29 to 446 s each on 16 vCPUs (AMD EPYC).", "r²SCAN+rVV10 single point on a slab in our DFT code, with a search for lower electronic states, 2 runs (96 to 112 atoms): 116 to 270 s each on 16 vCPUs (AMD EPYC, Intel Xeon).", "optB88-vdW single point on a slab in our DFT code, with a search for lower electronic states, 2 runs (96 to 112 atoms): 31 to 76 s each on 16 vCPUs (AMD EPYC, Intel Xeon).", "RPBE single point on a slab in our DFT code, with a search for lower electronic states, 2 runs (96 to 112 atoms): 21 to 92 s each on 16 vCPUs (AMD EPYC, Intel Xeon).", "searches for saddles and their ends with a learned potential, and not DFT (112 atoms): 31 s on one shared H100.", "rev-vdW-DF2 force constants of an adsorbate by finite differences in our DFT code, 3 runs (112 atoms): 587 to 736 s each on 16 vCPUs (AMD EPYC)."]}